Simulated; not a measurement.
{"material": "amorphous Si₈₃Ca₁₇ oxynitride with 47% N", "family": "silicate glasses and oxynitrides", "design": {"base": "Si", "second": "Ca", "second_percent": 17, "third": null, "third_percent": 0, "fourth": null, "fourth_percent": 0, "nitrogen": 47}, "nominal_atomic_percent": {"Ca": 6.85, "N": 28.06, "O": 31.64, "Si": 33.44}, "method": "One cell of this glass, which learned potentials quenched from the melt and DFT then relaxed. One cell's values scatter about the glass's. Springs kept the hot anions from pairing. So fast a quench leaves more disorder than a real glass has, and the composition may really crystallise or unmix. VASP then calculated the cells in r²SCAN+rVV10 at one k-point, without spin. A cell counts as relaxed if no force is over 0.15 eV/Å. A learned potential proposes how the ions follow a strain or a field, and directions in which it slides are pinned. That can leave one cell's modulus a fifth too high. The moduli are Voigt's averages, an upper bound. Neighbours are counted within 1.32 times the cation's usual distance to its three nearest anions, and their means are over the cations. The mean bond length averages each kind of bond's median. The formation energy is from the elements' crystals and molecules, whose runs had their own cutoff and k-meshes, with no correction. The electrons' responses are plain r²SCAN's. The spectrum is of independent electrons on a finer mesh, with the empty bands raised by HSE06's shift. Tauc's line is fitted where α is 30,000 to 200,000 per cm, and no gap is given where it ends well below the cells' lowest transitions. The index is at 633 nm, from ε∞ in a finite field, with that spectrum's dispersion.", "check_against_measurements": {"summary": "Against measurements on dense films and bulk glasses of oxides and oxynitrides, this method's mean error, and its root-mean-square error in a change, were: density 1% low and 5% (45 cases); Young's modulus 18% low and 21% (29 cases); index 1% high and 3% (34 cases); dielectric constant κ 3% low and 37% (76 cases); Tauc gap 13% low and 23% (31 cases, and 1 with no value). Over amorphous materials of all sorts, they were 1% high and 2% for 50 bond lengths, and 1% high and 13% for 53 coordination numbers. No formation energy or thermal conductivity was compared.", "properties": {"density": {"bar": "met", "least_change_taken_as_resolved": "12%"}, "Young's modulus": {"bar": "missed, with an error in a change of 21% (23% among films), against a bar of 11% and 64% for predicting no change", "least_change_taken_as_resolved": "26%"}, "refractive index": {"bar": "missed, with an error in a change of 4.1% among films, against a bar of 3.5% and 19% for predicting no change", "least_change_taken_as_resolved": "7%"}, "dielectric constant κ": {"bar": "missed, with an error in a change of 37% (45% among films), against a bar of 15% and 90% for predicting no change", "least_change_taken_as_resolved": "57%"}, "Tauc gap": {"bar": "missed, with an error in a change of 23%, against a bar of 9% and 39% for predicting no change", "least_change_taken_as_resolved": "26%"}, "mean bond length": {"bar": "missed, with an error in a change of 2.7% among films, against a bar of 2% and 22% for predicting no change", "least_change_taken_as_resolved": "4%"}, "mean coordination number": {"bar": "missed, with an error in a change of 13% (15% among films), against a bar of 10% and 69% for predicting no change", "least_change_taken_as_resolved": "17%"}}}, "atoms_in_the_cell": {"Ca": 7, "N": 28, "O": 33, "Si": 34}, "density_g_per_cm3": 2.723, "youngs_modulus_gpa": 115.006, "mean_coordination": 4.366, "mean_bond_length_angstrom": 1.884, "formation_energy_ev_per_atom": -2.12, "static_dielectric_constant": 7.383, "refractive_index": 1.764, "tauc_gap_ev": 4.968, "bulk_modulus_gpa": 77.637, "shear_modulus_gpa": 45.888, "electronic_dielectric_constant": 3.042, "hse06_gap_between_levels_at_gamma_ev": 4.434, "failures": [], "structure_from_the_learned_potential": {"cubic_cell_side_angstrom": 10.964, "positions_angstrom": {"Ca": [[9.479, 6.519, 0.767], [10.394, 10.722, 2.1], [3.306, 7.132, 8.854], [3.674, 8.189, 5.44], [8.111, 1.373, 8.24], [10.382, 10.703, 6.405], [4.735, 1.774, 7.569]], "N": [[5.21, 3.551, 5.375], [8.82, 9.083, 3.541], [1.54, 4.84, 9.241], [2.781, 3.248, 3.875], [8.043, 2.83, 10.218], [1.627, 6.835, 5.107], [10.562, 6.94, 7.248], [4.831, 6.294, 1.935], [5.873, 3.688, 0.882], [0.571, 3.213, 2.836], [2.024, 5.577, 2.489], [3.368, 2.735, 9.163], [6.746, 1.424, 5.844], [2.805, 9.939, 4.232], [9.263, 4.722, 2.342], [2.646, 7.902, 2.606], [4.259, 1.356, 0.524], [0.131, 4.304, 0.303], [8.229, 6.255, 7.636], [6.909, 1.116, 1.289], [2.001, 8.504, 7.255], [8.489, 10.883, 10.811], [3.393, 4.886, 7.141], [6.824, 5.54, 3.122], [2.663, 6.437, 0.026], [2.709, 3.649, 0.827], [9.337, 8.176, 9.788], [9.031, 6.4, 4.731]], "O": [[6.076, 8.059, 3.822], [10.904, 10.105, 10.88], [6.329, 4.731, 9.185], [5.545, 9.856, 6.103], [9.541, 10.559, 8.394], [9.626, 2.042, 1.354], [7.296, 5.561, 0.377], [3.743, 1.291, 5.274], [5.05, 8.357, 8.188], [6.213, 0.107, 8.282], [10.68, 8.654, 5.362], [1.606, 10.331, 1.668], [5.837, 5.781, 6.783], [4.509, 6.127, 4.723], [10.585, 3.215, 8.425], [1.699, 0.131, 6.517], [9.795, 4.467, 6.297], [3.771, 10.605, 7.84], [9.833, 5.627, 9.54], [7.087, 9.202, 1.591], [4.214, 9.99, 1.932], [1.337, 10.57, 8.98], [6.569, 10.546, 3.779], [7.946, 3.721, 4.583], [7.249, 3.63, 7.133], [0.868, 3.083, 5.876], [1.648, 1.304, 10.862], [1.102, 1.056, 4.303], [5.659, 10.132, 10.715], [9.608, 1.785, 6.502], [5.124, 2.166, 3.049], [10.894, 7.425, 2.983], [3.035, 9.955, 10.568]], "Si": [[8.372, 5.065, 3.69], [1.473, 6.903, 3.462], [9.789, 7.884, 4.154], [9.39, 6.016, 6.366], [1.844, 4.957, 0.021], [5.517, 2.105, 1.448], [0.833, 7.688, 6.298], [10.448, 3.1, 6.774], [1.506, 10.642, 10.668], [5.538, 6.558, 3.497], [7.196, 9.129, 3.208], [6.984, 4.078, 10.543], [5.278, 9.863, 7.817], [4.609, 5.045, 6.014], [2.382, 0.3, 5.03], [9.485, 6.99, 8.634], [6.961, 5.162, 7.755], [2.209, 10.09, 7.742], [2.758, 9.593, 2.601], [2.122, 3.906, 2.431], [2.976, 2.27, 10.782], [6.998, 10.482, 0.597], [4.239, 2.59, 4.329], [6.231, 0.045, 5.236], [9.576, 9.843, 9.836], [3.169, 6.609, 1.615], [8.322, 1.63, 0.397], [6.89, 3.079, 5.608], [1.19, 2.7, 4.324], [10.869, 4.372, 9.544], [2.762, 4.059, 8.39], [10.294, 3.592, 1.724], [4.268, 10.599, 0.435], [6.158, 5.239, 1.566]]}}, "structure_relaxed_by_dft": {"cubic_cell_side_angstrom": 10.954, "positions_angstrom": {"Ca": [[9.499, 6.489, 0.754], [10.421, 10.748, 2.131], [3.287, 7.135, 8.843], [3.681, 8.181, 5.454], [8.111, 1.368, 8.227], [10.306, 10.683, 6.33], [4.738, 1.776, 7.55]], "N": [[5.202, 3.55, 5.366], [8.83, 9.088, 3.557], [1.522, 4.816, 9.233], [2.776, 3.237, 3.867], [8.046, 2.836, 10.2], [1.632, 6.82, 5.108], [10.547, 6.945, 7.245], [4.839, 6.289, 1.933], [5.879, 3.68, 0.894], [0.569, 3.225, 2.835], [2.036, 5.572, 2.484], [3.37, 2.739, 9.147], [6.749, 1.429, 5.852], [2.792, 9.921, 4.252], [9.247, 4.716, 2.336], [2.661, 7.895, 2.612], [4.26, 1.351, 0.522], [0.115, 4.293, 0.303], [8.21, 6.256, 7.631], [6.904, 1.108, 1.279], [2.008, 8.497, 7.241], [8.478, 10.882, 10.769], [3.373, 4.903, 7.127], [6.833, 5.549, 3.125], [2.673, 6.422, 0.016], [2.699, 3.644, 0.82], [9.326, 8.17, 9.796], [9.04, 6.392, 4.724]], "O": [[6.081, 8.064, 3.824], [10.885, 10.11, 10.884], [6.305, 4.744, 9.192], [5.542, 9.854, 6.09], [9.546, 10.538, 8.36], [9.62, 2.036, 1.356], [7.305, 5.56, 0.382], [3.707, 1.304, 5.295], [5.03, 8.341, 8.16], [6.2, 0.108, 8.28], [10.69, 8.645, 5.353], [1.612, 10.321, 1.68], [5.829, 5.77, 6.765], [4.502, 6.127, 4.711], [10.556, 3.188, 8.423], [1.649, 0.13, 6.512], [9.783, 4.468, 6.305], [3.754, 10.602, 7.812], [9.818, 5.621, 9.527], [7.108, 9.184, 1.585], [4.223, 9.987, 1.946], [1.332, 10.55, 8.985], [6.586, 10.55, 3.766], [7.947, 3.723, 4.59], [7.237, 3.632, 7.14], [0.865, 3.074, 5.876], [1.651, 1.304, 10.849], [1.087, 1.057, 4.285], [5.656, 10.1, 10.708], [9.579, 1.787, 6.469], [5.115, 2.142, 3.055], [10.898, 7.418, 2.975], [3.033, 9.932, 10.57]], "Si": [[8.375, 5.06, 3.694], [1.487, 6.892, 3.463], [9.797, 7.873, 4.15], [9.38, 6.018, 6.366], [1.837, 4.951, 0.016], [5.515, 2.094, 1.454], [0.839, 7.677, 6.298], [10.428, 3.093, 6.77], [1.503, 10.628, 10.67], [5.541, 6.562, 3.493], [7.205, 9.126, 3.204], [6.981, 4.075, 10.536], [5.261, 9.856, 7.805], [4.595, 5.042, 6.001], [2.359, 0.301, 5.038], [9.468, 6.992, 8.627], [6.942, 5.164, 7.759], [2.187, 10.085, 7.732], [2.77, 9.587, 2.618], [2.127, 3.902, 2.422], [2.981, 2.267, 10.764], [7.003, 10.464, 0.586], [4.233, 2.584, 4.331], [6.239, 0.054, 5.226], [9.573, 9.839, 9.818], [3.175, 6.608, 1.607], [8.313, 1.629, 0.39], [6.884, 3.082, 5.611], [1.183, 2.704, 4.318], [10.842, 4.354, 9.538], [2.755, 4.061, 8.376], [10.281, 3.586, 1.722], [4.269, 10.582, 0.44], [6.166, 5.235, 1.571]]}}, "run_times": ["melt and quench on the learned potential PET-MAD-S 1.6 (with VASP's single points, to correct its pressure), 6 runs (99 to 102 atoms): 4,799 to 7,822 s each on 4 vCPUs (AMD EPYC).", "r²SCAN+rVV10 relaxation in VASP, 6 runs (99 to 102 atoms): 370 to 871 s each on 16 vCPUs (AMD EPYC, Intel Xeon).", "r²SCAN response to a field in VASP, 4 runs (99 to 102 atoms): 1,213 to 2,561 s each on 16 vCPUs (AMD EPYC).", "r²SCAN+rVV10 force constants in VASP, 4 runs (99 to 102 atoms): 611 to 933 s each on 16 vCPUs (AMD EPYC).", "r²SCAN+rVV10 elastic constants in VASP, 6 runs (99 to 102 atoms): 631 to 1,368 s each on 16 vCPUs (AMD EPYC, Intel Xeon).", "HSE06 levels in VASP, 4 runs (99 to 102 atoms): 121 to 175 s each on 16 vCPUs (AMD EPYC).", "r²SCAN optical spectrum in VASP, 4 runs (99 to 102 atoms): 532 to 780 s each on 16 vCPUs (AMD EPYC)."]}